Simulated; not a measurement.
{"series": "The ions of HfMe₃₋ₙClₙ, in the gas", "what_changes": "the number of Me ligands that Cl replaces, n", "about": "These values are gathered from the members' own records, and the series may have further members that aren't given here. A pair of members is compared in the methods that have both. The methods disagree on it if two put it in opposite orders, each by more than any stated margin, and it's otherwise too close to tell if one is within that margin. Signs are counted likewise. A percentage is null where the mean size is within the margin. Agreement between methods doesn't show that they're right.", "quantities": [{"quantity": "the vertical ionisation energy, in eV", "methods_and_checks": ["Single points in PySCF, in a triple-zeta basis with diffuse functions (quadruple zeta for CCSD(T)), on ωB97X-D3(BJ) structures, with a shared spin–orbit shift and, unless the value is vertical, zero-point energy. A member may never have been made. The check that follows covers only the members that are marked as within it. On 24 measured vertical ionisation energies of transition metals' compounds (d⁰ and d¹⁰ halides and oxides, metallocenes and two carbonyls), ωB97M-V is off by a mean of 0.22 eV (2.3%), which passes the limit of 5% that was set beforehand, as do its trends."], "members": [{"member": "HfMe3", "ωB97M-V": 6.52, "PBE0-D3(BJ)": 6.55, "r²SCAN-D4": 6.62, "B2GP-PLYP-D3(BJ)": 6.54, "CCSD(T)": 6.58}, {"member": "HfMeCl2", "ωB97M-V": 7.64, "PBE0-D3(BJ)": 7.67, "r²SCAN-D4": 7.74, "B2GP-PLYP-D3(BJ)": 7.64, "CCSD(T)": 7.65}, {"member": "HfCl3", "ωB97M-V": 8.03, "PBE0-D3(BJ)": 8.06, "r²SCAN-D4": 8.1, "B2GP-PLYP-D3(BJ)": 8.01, "CCSD(T)": 8.01}], "agreement": {"margin": 0.05, "all methods": {"on_each_member's_sign": {"agree": 3, "disagree": 0}, "on_each_pair's_order": {"agree": 3, "disagree": 0}}, "PBE0-D3(BJ) against ωB97M-V": {"on_each_member's_sign": {"agree": 3, "disagree": 0}, "on_each_pair's_order": {"agree": 3, "disagree": 0}, "mean_difference": 0.03, "mean_absolute_difference_as_percent_of_the_mean_size": 0.4, "mean_absolute_difference_in_changes_between_members_as_percent_of_their_mean_size": 0.0}, "r²SCAN-D4 against ωB97M-V": {"on_each_member's_sign": {"agree": 3, "disagree": 0}, "on_each_pair's_order": {"agree": 3, "disagree": 0}, "mean_difference": 0.09, "mean_absolute_difference_as_percent_of_the_mean_size": 1.2, "mean_absolute_difference_in_changes_between_members_as_percent_of_their_mean_size": 2.0}, "B2GP-PLYP-D3(BJ) against ωB97M-V": {"on_each_member's_sign": {"agree": 3, "disagree": 0}, "on_each_pair's_order": {"agree": 3, "disagree": 0}, "mean_difference": 0.0, "mean_absolute_difference_as_percent_of_the_mean_size": 0.2, "mean_absolute_difference_in_changes_between_members_as_percent_of_their_mean_size": 2.6}, "CCSD(T) against ωB97M-V": {"on_each_member's_sign": {"agree": 3, "disagree": 0}, "on_each_pair's_order": {"agree": 3, "disagree": 0}, "mean_difference": 0.0167, "mean_absolute_difference_as_percent_of_the_mean_size": 0.4, "mean_absolute_difference_in_changes_between_members_as_percent_of_their_mean_size": 5.3}}}, {"quantity": "the adiabatic ionisation energy, in eV", "methods_and_checks": ["Single points in PySCF, in a triple-zeta basis with diffuse functions (quadruple zeta for CCSD(T)), on ωB97X-D3(BJ) structures, with a shared spin–orbit shift and, unless the value is vertical, zero-point energy. A member may never have been made. Each ion has the lowest form that any start reached. Other isomers weren't searched for, and may lie lower. The check that follows covers only the members that are marked as within it. On 23 measured adiabatic ionisation energies of transition metals' compounds (small oxides, carbonyls, Cp compounds and three monofluorides), ωB97M-V is off by a mean of 0.22 eV (2.9%), which passes the limit of 5% that was set beforehand, as do its trends."], "members": [{"member": "HfMe3", "ωB97M-V": 6.19, "PBE0-D3(BJ)": 6.17, "r²SCAN-D4": 6.19, "B2GP-PLYP-D3(BJ)": 6.18, "CCSD(T)": 6.27}, {"member": "HfMeCl2", "ωB97M-V": 7.26, "PBE0-D3(BJ)": 7.22, "r²SCAN-D4": 7.24, "B2GP-PLYP-D3(BJ)": 7.24, "CCSD(T)": 7.29}, {"member": "HfCl3", "ωB97M-V": 7.78, "PBE0-D3(BJ)": 7.75, "r²SCAN-D4": 7.78, "B2GP-PLYP-D3(BJ)": 7.75, "CCSD(T)": 7.8}], "agreement": {"margin": 0.05, "all methods": {"on_each_member's_sign": {"agree": 3, "disagree": 0}, "on_each_pair's_order": {"agree": 3, "disagree": 0}}, "PBE0-D3(BJ) against ωB97M-V": {"on_each_member's_sign": {"agree": 3, "disagree": 0}, "on_each_pair's_order": {"agree": 3, "disagree": 0}, "mean_difference": -0.03, "mean_absolute_difference_as_percent_of_the_mean_size": 0.4, "mean_absolute_difference_in_changes_between_members_as_percent_of_their_mean_size": 1.3}, "r²SCAN-D4 against ωB97M-V": {"on_each_member's_sign": {"agree": 3, "disagree": 0}, "on_each_pair's_order": {"agree": 3, "disagree": 0}, "mean_difference": -0.00667, "mean_absolute_difference_as_percent_of_the_mean_size": 0.1, "mean_absolute_difference_in_changes_between_members_as_percent_of_their_mean_size": 1.3}, "B2GP-PLYP-D3(BJ) against ωB97M-V": {"on_each_member's_sign": {"agree": 3, "disagree": 0}, "on_each_pair's_order": {"agree": 3, "disagree": 0}, "mean_difference": -0.02, "mean_absolute_difference_as_percent_of_the_mean_size": 0.3, "mean_absolute_difference_in_changes_between_members_as_percent_of_their_mean_size": 1.3}, "CCSD(T) against ωB97M-V": {"on_each_member's_sign": {"agree": 3, "disagree": 0}, "on_each_pair's_order": {"agree": 3, "disagree": 0}, "mean_difference": 0.0433, "mean_absolute_difference_as_percent_of_the_mean_size": 0.6, "mean_absolute_difference_in_changes_between_members_as_percent_of_their_mean_size": 3.8}}}, {"quantity": "the adiabatic electron affinity, in eV", "methods_and_checks": ["Single points in PySCF, in a triple-zeta basis with diffuse functions (quadruple zeta for CCSD(T)), on ωB97X-D3(BJ) structures, with a shared spin–orbit shift and, unless the value is vertical, zero-point energy. A member may never have been made. Each ion has the lowest form that any start reached. Other isomers weren't searched for, and may lie lower. The check that follows covers only the members that are marked as within it. On 36 measured adiabatic electron affinities of transition metals' compounds (mostly oxides and carbonyls, with only two halides), ωB97M-V is off by a mean of 0.20 eV (9.8%), which passes the limit of 12% that was set beforehand, as do its trends."], "members": [{"member": "HfMe3", "ωB97M-V": 0.42, "PBE0-D3(BJ)": 0.38, "r²SCAN-D4": 0.35, "B2GP-PLYP-D3(BJ)": 0.53, "CCSD(T)": 0.68}, {"member": "HfMeCl2", "ωB97M-V": 1.03, "PBE0-D3(BJ)": 0.92, "r²SCAN-D4": 0.85, "B2GP-PLYP-D3(BJ)": 1.06, "CCSD(T)": 1.19}, {"member": "HfCl3", "ωB97M-V": 1.34, "PBE0-D3(BJ)": 1.2, "r²SCAN-D4": 1.1, "B2GP-PLYP-D3(BJ)": 1.33, "CCSD(T)": 1.45}], "agreement": {"margin": 0.05, "all methods": {"on_each_member's_sign": {"agree": 3, "disagree": 0}, "on_each_pair's_order": {"agree": 3, "disagree": 0}}, "PBE0-D3(BJ) against ωB97M-V": {"on_each_member's_sign": {"agree": 3, "disagree": 0}, "on_each_pair's_order": {"agree": 3, "disagree": 0}, "mean_difference": -0.0967, "mean_absolute_difference_as_percent_of_the_mean_size": 10.4, "mean_absolute_difference_in_changes_between_members_as_percent_of_their_mean_size": 10.9}, "r²SCAN-D4 against ωB97M-V": {"on_each_member's_sign": {"agree": 3, "disagree": 0}, "on_each_pair's_order": {"agree": 3, "disagree": 0}, "mean_difference": -0.163, "mean_absolute_difference_as_percent_of_the_mean_size": 17.6, "mean_absolute_difference_in_changes_between_members_as_percent_of_their_mean_size": 18.5}, "B2GP-PLYP-D3(BJ) against ωB97M-V": {"on_each_member's_sign": {"agree": 3, "disagree": 0}, "on_each_pair's_order": {"agree": 3, "disagree": 0}, "mean_difference": 0.0433, "mean_absolute_difference_as_percent_of_the_mean_size": 5.4, "mean_absolute_difference_in_changes_between_members_as_percent_of_their_mean_size": 13.0}, "CCSD(T) against ωB97M-V": {"on_each_member's_sign": {"agree": 3, "disagree": 0}, "on_each_pair's_order": {"agree": 3, "disagree": 0}, "mean_difference": 0.177, "mean_absolute_difference_as_percent_of_the_mean_size": 19.0, "mean_absolute_difference_in_changes_between_members_as_percent_of_their_mean_size": 16.3}}}, {"quantity": "the peak of the total cross section for ionisation by electrons, in Å²", "methods_and_checks": ["The binary-encounter-Bethe (BEB) model, on PySCF's Hartree–Fock orbitals with its threshold moved to DFT's ionisation energy, or on G₀W₀'s levels from ωB97X-D3(BJ). Both have core potentials beyond Ne. On 1 measured peak cross section of a transition metal's compound, BEB on Hartree–Fock's levels is off by 0.30 Å² (2.0%), but that is too few to judge."], "members": [{"member": "HfMe3", "BEB on Hartree–Fock's levels": 14.4, "BEB on G₀W₀'s levels": 16.2}, {"member": "HfMeCl2", "BEB on Hartree–Fock's levels": 13.4, "BEB on G₀W₀'s levels": 15.0}, {"member": "HfCl3", "BEB on Hartree–Fock's levels": 13.0, "BEB on G₀W₀'s levels": 14.5}], "agreement": {"BEB on G₀W₀'s levels against BEB on Hartree–Fock's levels": {"on_each_member's_sign": {"agree": 3, "disagree": 0}, "on_each_pair's_order": {"agree": 3, "disagree": 0}, "mean_difference": 1.63, "mean_absolute_difference_as_percent_of_the_mean_size": 12.0, "mean_absolute_difference_in_changes_between_members_as_percent_of_their_mean_size": 21.4}}}, {"quantity": "the mean static electronic polarisability, in Å³", "methods_and_checks": ["ωB97M-V without its VV10 term, in PySCF, with all electrons in x2c-TZVPPall and diffuse functions. The polarisability is the electronic part alone, from the dipole in small static fields. The check that follows covers only the members that are marked as within it. On 16 measured polarisabilities (of hydrides, halides, three metallocenes and OsO4), ωB97M-V is off by a mean of 0.31 Å³ (3.6%), which passes the limit of 6% that was set beforehand, as do its trends."], "members": [{"member": "HfMe3", "ωB97M-V": 14.5}, {"member": "HfMeCl2", "ωB97M-V": 13.0}, {"member": "HfCl3", "ωB97M-V": 12.6}]}]}